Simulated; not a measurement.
{"formula": "InBi", "space_group": "P6_3mc", "property": "relaxed structure and formation energy", "method": {"name": "r²SCAN+rVV10", "program": "our DFT code", "known_error": "On compounds with a large volume per atom in our tests, it missed measured formation enthalpies by 0.06 eV per atom and volumes by 1.7% on average. Its competing phases and elements may have used one too. Put on one zero, their energies agreed within 0.13 meV per atom in nine of ten, but about one magnetic run in fifty ended in another state."}, "notes": ["A learned potential took the relaxation's first steps, and DFT finished it. No distortion of lower symmetry was looked for, except any that an order of spins or orbitals brings, so the crystal may be unstable against one.", "The hull is built from a list of measured and predicted phases of these elements, in the same method. Most of those were relaxed by a learned potential and then loosely by DFT, which in a few left the potential's cell as it was.", "Without spin–orbit coupling, which lowers free atoms of Tl, Pb, Bi and Po, the cohesive energy is too high.", "The formation energy is relative to fcc In and rhombohedral Bi."], "caution": "Some of these results are doubtful; see the notes after them.", "structure": {"cell": {"a": 4.734, "c": 7.799}, "sites": [["In", "2b", "1/3", "2/3", 0], ["Bi", "2b", "1/3", "2/3", 0.374]], "relaxed_in": "r²SCAN+rVV10", "before_relaxation": {"source": "a calculated one from the Alexandria database", "space_group": "P6_3mc", "cell": {"a": 4.838, "c": 7.916}, "sites": [["In", "2b", "1/3", "2/3", 0], ["Bi", "2b", "1/3", "2/3", 0.3757]]}}, "values": {"formation_energy_eV_per_atom": -0.025, "energy_above_hull_meV_per_atom": 15, "cohesive_energy_eV_per_atom": 2.62, "band_gap_eV": 0.0, "states_at_fermi_level_per_eV_per_atom": 0.02, "unenhanced_sommerfeld_coefficient_mJ_per_K2_per_mol_of_atoms": 0.05, "density_g_per_cm3": 7.11, "volume_Å3_per_atom": 37.84, "magnetic_order": "none", "formation_energy_with_spin_orbit_eV_per_atom": -0.01, "band_gap_with_spin_orbit_eV": 0.0, "states_at_fermi_level_with_spin_orbit_per_eV_per_atom": null, "dimensions_of_bonding": 3, "is_polar": true, "nearest_neighbours_Å": {"In–Bi": 2.9}, "neighbours": {"In": "4 Bi (3 at 2.90 and 1 at 2.92 Å) [tetrahedron]", "Bi": "4 In (3 at 2.90 and 1 at 2.92 Å) [tetrahedron]"}, "lowest_mixture_of_other_formulas": [{"formula": "Bi", "share_of_atoms": 0.5}, {"formula": "In", "share_of_atoms": 0.5}], "energy_above_that_mixture_meV_per_atom": -25}, "measured": ["Measured on InBi (P4/nmm): volume 29.88 Å³/atom (diffraction)."], "notes_on_the_results": {"notes": ["The values with spin–orbit coupling rest on a further run, with no atom moved. All the others leave it out. In our tests on six compounds, our DFT code and VASP differed by 0.01 eV per atom on average in the coupling's effect on the formation energy. The states vary steeply with energy near the Fermi level, so their average can be far from the density at that level itself.", "The states at the Fermi level are averaged over about 0.1 eV. Its bands overlap so little that this average may be what gives it most of them, so they and the Sommerfeld coefficient are only rough.", "The crystal lies 15 meV per atom above another structure of this formula, one from the Materials Project in space group F-43m. That structure has a formation energy of −0.040 eV per atom and 37.9 Å³ per atom, and is listed with 2 atoms in its primitive cell. On its own mesh of k-points, that structure's gap is zero in r²SCAN+rVV10.", "Another structure of this formula, a measured one (COD 9008957) in space group P4/nmm, lies 2 meV per atom below the crystal, which counts as a tie, and its volume is about 20% smaller.", "The relaxed crystal is itself among the listed phases, one built by analogy with a form of InSb.", "No moments survive from a start with parallel spins.", "It has no gap, as the valence and conduction bands overlap, by at least 0.04 eV.", "With spin–orbit coupling it has no gap, as the valence and conduction bands overlap by at least 0.18 eV. Without it there is none, as they overlap by at least 0.04 eV. The two overlaps come from different k-points, so a change in them needn't all be the coupling's.", "Its bands, in r²SCAN+rVV10, touch or overlap only slightly, and that functional can close a real gap.", "No value is given for the states at the Fermi level with spin–orbit coupling, since the states vary too steeply with energy there for an average to describe them."]}, "run_times": {"relaxation_and_ground_state": ["The learned potential PET-MAD, first guess at the structure, which DFT may not use (4 atoms): 10 s on 4 vCPUs (AMD EPYC).", "Our DFT code, r²SCAN+rVV10 single point, 3 runs (4 atoms): from 6 s (108 k-points, light settings) to 8 s (108 k-points, spin-polarised, light settings) on 4 vCPUs (AMD EPYC), summing to 22 s.", "Our DFT code, r²SCAN+rVV10 relaxation, 2 runs (4 atoms): 11 s (144 k-points, 6 steps) and 15 s (320 k-points, 5 steps) on 4 vCPUs (AMD EPYC).", "Our DFT code, r²SCAN+rVV10 relaxation (4 atoms, 1,764 k-points, 4 steps): 14 s on 16 vCPUs (AMD EPYC).", "Our DFT code, r²SCAN+rVV10 single point with band energies, 3 runs (4 atoms, 405 k-points): from 10 s (bands at 12 k-points) to 18 s (bands at 138 k-points) on 4 vCPUs (AMD EPYC), summing to 38 s.", "Our DFT code, r²SCAN+rVV10 single point with band energies (4 atoms, 405 k-points, bands at 383 k-points): 12 s on 16 vCPUs (AMD EPYC).", "Our DFT code, r²SCAN+rVV10 single point with density of states (4 atoms, 1,152 k-points): 26 s on 4 vCPUs (AMD EPYC).", "Our DFT code, r²SCAN+rVV10+SOC single point with density of states (4 atoms, 1,152 k-points): 33 s on 16 vCPUs (AMD EPYC).", "Our DFT code, r²SCAN+rVV10+SOC single point with band energies (4 atoms, 1,152 k-points, bands at 12 k-points): 22 s on 16 vCPUs (AMD EPYC).", "Together these used 30 vCPU-minutes."]}}